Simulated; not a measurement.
{"series": "Ta adatoms at steps of Hf", "what_changes": "the step", "about": "These values are gathered from the members' own records, and the series may have further members that aren't given here. A pair of members is compared in the methods that have both. The methods disagree on it if two put it in opposite orders, each by more than any stated margin, and it's otherwise too close to tell if one is within that margin. Signs are counted likewise. A percentage is null where the mean size is within the margin. Agreement between methods doesn't show that they're right.", "quantities": [{"quantity": "barrier for hopping along the step's foot, in eV", "methods_and_checks": ["Plane-wave PAW in the DFT code. Sites and paths were searched on a learned potential that was corrected to each member's first method, and were converged in every semilocal one, while any hybrid's values are single points. The steps lie only four to six rows apart, and wider terraces weren't tried. That, the slab's thinness and its k-mesh can each move a small value by a large part of itself. A barrier for hopping is the highest saddle on the lowest route that was found from the adatom's lowest site to a copy of it, less that site's energy. Against 5 measured barriers along steps, r²SCAN+rVV10's median error is 35% (0.27 eV), and against 10 measured Ehrlich–Schwoebel barriers it is 0.15 eV (120% of their mean size), with 0.68 eV the worst. PBEsol's are 39% and 136%, and RPBE's 30% and 98%. Always guessing the median measured value would err by 18% and 0.05 eV (44%), so both miss our marks. It was noticed afterwards that one measured descent probably counts from a trap at the step's brink. Counted so, r²SCAN+rVV10's median error falls to 0.10 eV (85%), which still misses. Real steps have kinks, at which descent can be easier."], "members": [{"member": "a B step (with a triangular microfacet) of Hf(0001)", "note": "Its own record lists a doubt, and the adatom is only metastable on the surface.", "PBEsol": 0.176, "r²SCAN+rVV10": 0.149, "RPBE": 0.133}, {"member": "an A step (with a square microfacet) of Hf(0001)", "note": "Its own record lists a doubt.", "PBEsol": 0.849, "r²SCAN+rVV10": 0.776, "RPBE": 0.86}], "agreement": {"margin": 0.02, "all methods": {"on_each_member's_sign": {"agree": 2, "disagree": 0}, "on_each_pair's_order": {"agree": 1, "disagree": 0}}, "r²SCAN+rVV10 against PBEsol": {"on_each_member's_sign": {"agree": 2, "disagree": 0}, "on_each_pair's_order": {"agree": 1, "disagree": 0}, "mean_difference": -0.05, "mean_absolute_difference_as_percent_of_the_mean_size": 9.8, "mean_absolute_difference_in_changes_between_members_as_percent_of_their_mean_size": 6.8}, "RPBE against PBEsol": {"on_each_member's_sign": {"agree": 2, "disagree": 0}, "on_each_pair's_order": {"agree": 1, "disagree": 0}, "mean_difference": -0.016, "mean_absolute_difference_as_percent_of_the_mean_size": 5.3, "mean_absolute_difference_in_changes_between_members_as_percent_of_their_mean_size": 8.0}}}, {"quantity": "Ehrlich–Schwoebel barrier, by a hop, in eV", "methods_and_checks": ["Plane-wave PAW in the DFT code. Sites and paths were searched on a learned potential that was corrected to each member's first method, and were converged in every semilocal one, while any hybrid's values are single points. The steps lie only four to six rows apart, and wider terraces weren't tried. That, the slab's thinness and its k-mesh can each move a small value by a large part of itself. An Ehrlich–Schwoebel barrier is the descent's saddle less that of the terrace's hop. Against 5 measured barriers along steps, r²SCAN+rVV10's median error is 35% (0.27 eV), and against 10 measured Ehrlich–Schwoebel barriers it is 0.15 eV (120% of their mean size), with 0.68 eV the worst. PBEsol's are 39% and 136%, and RPBE's 30% and 98%. Always guessing the median measured value would err by 18% and 0.05 eV (44%), so both miss our marks. It was noticed afterwards that one measured descent probably counts from a trap at the step's brink. Counted so, r²SCAN+rVV10's median error falls to 0.10 eV (85%), which still misses. Real steps have kinks, at which descent can be easier."], "members": [{"member": "a B step (with a triangular microfacet) of Hf(0001)", "note": "Its own record lists a doubt, and the adatom is only metastable on the surface.", "PBEsol": 1.349, "r²SCAN+rVV10": 1.61, "RPBE": 1.473}, {"member": "an A step (with a square microfacet) of Hf(0001)", "note": "Its own record lists a doubt.", "PBEsol": 1.765}]}, {"quantity": "Ehrlich–Schwoebel barrier, by exchange, in eV", "methods_and_checks": ["Plane-wave PAW in the DFT code. Sites and paths were searched on a learned potential that was corrected to each member's first method, and were converged in every semilocal one, while any hybrid's values are single points. The steps lie only four to six rows apart, and wider terraces weren't tried. That, the slab's thinness and its k-mesh can each move a small value by a large part of itself. An Ehrlich–Schwoebel barrier is the descent's saddle less that of the terrace's hop. Against 5 measured barriers along steps, r²SCAN+rVV10's median error is 35% (0.27 eV), and against 10 measured Ehrlich–Schwoebel barriers it is 0.15 eV (120% of their mean size), with 0.68 eV the worst. PBEsol's are 39% and 136%, and RPBE's 30% and 98%. Always guessing the median measured value would err by 18% and 0.05 eV (44%), so both miss our marks. It was noticed afterwards that one measured descent probably counts from a trap at the step's brink. Counted so, r²SCAN+rVV10's median error falls to 0.10 eV (85%), which still misses. Real steps have kinks, at which descent can be easier."], "members": [{"member": "a B step (with a triangular microfacet) of Hf(0001)", "note": "Its own record lists a doubt, and the adatom is only metastable on the surface.", "PBEsol": -0.086, "r²SCAN+rVV10": 0.076, "RPBE": 0.051}, {"member": "an A step (with a square microfacet) of Hf(0001)", "note": "Its own record lists a doubt.", "PBEsol": 0.081}]}, {"quantity": "energy at the step's foot, from the terrace, in eV", "methods_and_checks": ["Plane-wave PAW in the DFT code. Sites and paths were searched on a learned potential that was corrected to each member's first method, and were converged in every semilocal one, while any hybrid's values are single points. The steps lie only four to six rows apart, and wider terraces weren't tried. That, the slab's thinness and its k-mesh can each move a small value by a large part of itself. It is negative where the step's foot binds the adatom more strongly than the terrace does. It wasn't checked against measurements."], "members": [{"member": "a B step (with a triangular microfacet) of Hf(0001)", "note": "Its own record lists a doubt, and the adatom is only metastable on the surface.", "PBEsol": -1.571, "r²SCAN+rVV10": -1.253, "RPBE": -1.232}, {"member": "an A step (with a square microfacet) of Hf(0001)", "note": "Its own record lists a doubt.", "PBEsol": -1.377}]}, {"quantity": "adsorption energy at the step's foot, in eV", "methods_and_checks": ["Plane-wave PAW in the DFT code. Sites and paths were searched on a learned potential that was corrected to each member's first method, and were converged in every semilocal one, while any hybrid's values are single points. The steps lie only four to six rows apart, and wider terraces weren't tried. That, the slab's thinness and its k-mesh can each move a small value by a large part of itself. An adsorption energy is from the clean slab and the free atom, and is negative where the atom binds. Against 26 measured adsorption energies of metal atoms, nearly all on metals, r²SCAN+rVV10's median error is 26% (0.53 eV; always guessing the measured median gives 15%), and it binds too strongly in 21. That misses our mark of 10%."], "members": [{"member": "a B step (with a triangular microfacet) of Hf(0001)", "note": "Its own record lists a doubt, and the adatom is only metastable on the surface.", "PBEsol": -7.72, "r²SCAN+rVV10": -7.035, "RPBE": -6.335}, {"member": "an A step (with a square microfacet) of Hf(0001)", "note": "Its own record lists a doubt.", "PBEsol": -7.564, "r²SCAN+rVV10": -6.87, "RPBE": -6.221}], "agreement": {"margin": 0.02, "all methods": {"on_each_member's_sign": {"agree": 2, "disagree": 0}, "on_each_pair's_order": {"agree": 1, "disagree": 0}}, "r²SCAN+rVV10 against PBEsol": {"on_each_member's_sign": {"agree": 2, "disagree": 0}, "on_each_pair's_order": {"agree": 1, "disagree": 0}, "mean_difference": 0.689, "mean_absolute_difference_as_percent_of_the_mean_size": 9.0, "mean_absolute_difference_in_changes_between_members_as_percent_of_their_mean_size": 5.8}, "RPBE against PBEsol": {"on_each_member's_sign": {"agree": 2, "disagree": 0}, "on_each_pair's_order": {"agree": 1, "disagree": 0}, "mean_difference": 1.36, "mean_absolute_difference_as_percent_of_the_mean_size": 17.8, "mean_absolute_difference_in_changes_between_members_as_percent_of_their_mean_size": 26.9}}}]}